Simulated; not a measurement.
{"formula": "AgCd2CoF8", "space_group": "Cmmm", "property": "Bader charges", "method": {"name": "r²SCAN+U (U = 2.3 eV on Co), with Bader's analysis of the density", "program": "our DFT code", "known_error": "In our tests on over 100 crystals, our DFT code's and VASP's mean charges of an element differed by 0.01 e in the median, and by about 0.3 e at most, in perchlorates, where our DFT code's match a calculation with all the electrons."}, "notes": ["A Bader charge is not an oxidation state: in a salt it's usually smaller, and in an alloy it also counts how the atoms share the space.", "Our own script averages the atoms' charges, and gives any maximum of the density on a bond between two like atoms of a non-metal or metalloid to those atoms.", "Electrons between the atoms, as in an electride, count as an atom's unless the density has a maximum there.", "The remaining notes are on the crystal's structure and ground state.", "r²SCAN+U can choose the wrong magnetic order, or give one to a crystal that really has none."], "caution": "The crystal's structure or ground state is in some doubt; see the notes after the results.", "values": {"mean_charges_e": {"Ag": 1.13, "Cd": 1.53, "Co": 1.74, "F": -0.74}, "mean_basin_volumes_Å3": {"Ag": 17.2, "Cd": 14.5, "Co": 8.3, "F": 14.4}}, "structure": {"cell": {"a": 6.948, "b": 7.006, "c": 6.976}, "sites": [["Ag", "2a", 0, 0, 0], ["Cd", "4l", 0, 0.5, 0.2575], ["Co", "2d", 0, 0, 0.5], ["F", "4g", 0.3065, 0, 0], ["F", "4h", 0.2884, 0, 0.5], ["F", "8n", 0, 0.1864, 0.2858]], "relaxed_in": "r²SCAN+U (U = 2.3 eV on Co)", "starting_structure": "a calculated one from the Alexandria database"}, "ground_state": {"method": "r²SCAN+U", "program": "our DFT code", "energy_above_hull_meV_per_atom": 40, "magnetic_order": "antiferromagnetic", "kind_of_order_is_decided_in_this_method": false}, "notes_on_the_results": {"notes": ["The remaining notes are on the crystal's structure and ground state.", "The magnetic order is undecided, since the lowest states are too close to rank with confidence.", "The crystal comes out as a metal with its U, which suits insulators: a U favours moments, and an order of charges or orbitals that would open a gap can be missed."]}, "run_times": {"this_property": ["Our DFT code, r²SCAN+U single point with Bader charges (24 atoms, 256 k-points, spin-polarised): 1.8 min on 16 vCPUs (Intel Xeon)."]}}